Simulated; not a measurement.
{"formula": "V3W3Al2", "space_group": "R32", "property": "orbital make-up of the electronic states", "method": {"name": "r²SCAN, with Löwdin's projections of the states", "program": "our DFT code", "known_error": "In our tests on 61 crystals, our DFT code and VASP agreed within 0.05 eV on a centre and 1 point on a share nine times in ten, but another choice of orbitals often changes a share by 10 to 60% of itself, and typically moves a centre by 0.1 eV, or by 0.3 for an early metal's d and 0.7 for a metal's p."}, "notes": ["Our DFT code projects the states on free atoms' orbitals, made orthogonal by Löwdin's method, and our own script averages over energy, so counts and shares are approximate.", "A shell's centre is the mean energy of the middle 80% of its filled states, over all its element's atoms, and its marks are the means around their 10% and 90% points. Its count includes its share of the bonds, so a formally empty shell has one too.", "Energies are from the Fermi level, and states are counted down to −17 eV. A shell may have gaps between its marks, so its centre is a mean and needn't be a level. Weight in a distant band can pull a mark far out, and the centre too.", "Densities of states are of both spins, and are converged to about 5%, except beside narrow peaks and in dips. Those at the Fermi level are averaged over about 0.1 eV, so beside a steep edge they take in its tail.", "The rest of the states lies in shells that aren't named, such as most elements' outer s, or in no orbital, as between the atoms. Most metals' empty p shells aren't projected on, so their neighbours' counts and shares take in part of that weight.", "These states are calculated without spin–orbit coupling, which would split W 5d."], "caution": "The crystal's structure or ground state is in some doubt; see the notes after the results.", "values": {"filled_shells": {"V 3d": {"electrons_per_atom": 3.9, "centre_eV": -1.57, "lower_mark_eV": -3.8, "upper_mark_eV": -0.2}, "W 5d": {"electrons_per_atom": 5.1, "centre_eV": -2.24, "lower_mark_eV": -4.5, "upper_mark_eV": -0.5}, "Al 3p": {"electrons_per_atom": 2.5, "centre_eV": -2.95, "lower_mark_eV": -5.5, "upper_mark_eV": -0.8}}, "states_at_the_fermi_level_per_eV_per_atom": 0.81, "mean_states_per_eV_per_atom_in_ranges_from_the_fermi_level": {"−1.5 to 0 eV": 1.0, "−0.3 to 0 eV": 1.18, "0 to 0.3 eV": 0.57, "0 to 1.5 eV": 0.53}, "shares_at_the_fermi_level_percent": {"V 3d": 63, "W 5d": 23, "Al 3p": 6, "the rest": 8}, "states_at_the_fermi_level_per_eV_per_atom_of_its_element": {"V 3d": 1.38, "W 5d": 0.49, "Al 3p": 0.2}}, "structure": {"cell": {"a": 6.92, "c": 8.375}, "sites": [["V", "9d", 0.7402, 0, 0], ["W", "9e", 0.2484, 0, 0.5], ["Al", "6c", 0, 0, 0.2426]], "relaxed_in": "r²SCAN", "starting_structure": "a calculated one from the Open Quantum Materials Database"}, "ground_state": {"method": "r²SCAN", "program": "our DFT code", "energy_above_hull_meV_per_atom": 46, "magnetic_order": "ferromagnetic"}, "notes_on_the_results": {"notes": ["Within 1.5 eV of the Fermi level the density of states, per eV and atom and averaged over about 0.1 eV, is highest (1.48) at −0.35 eV. It stays above half of that from −0.97 to +0.08 eV. Within 1.5 eV of the Fermi level it is lowest (0.31) at +0.35 eV.", "The remaining notes are on the crystal's structure and ground state.", "DFT often gives a metal weak moments that the real one lacks, so this one's may not be real."]}, "run_times": {"this_property": ["Our DFT code, r²SCAN single point with density of states (8 atoms, 7×7×7 k-mesh, 14×14×14 k-mesh for the density of states, spin-polarised): 45 s on 16 vCPUs (AMD EPYC)."]}}